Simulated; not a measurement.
{"formula": "Ca2Zn2Al", "space_group": "C2/m", "property": "relaxed structure and formation energy", "method": {"name": "r²SCAN", "program": "dft", "known_error": "On alloys and other crystals with few anions or none in our tests, it missed measured formation enthalpies by 0.05 eV per atom and volumes by 1.5% on average. Its competing phases and elements may have used any of our builds. Put on one zero, their energies agreed within 0.13 meV per atom in nine of ten, but about one magnetic run in fifty ended in another state."}, "notes": ["A learned potential took the relaxation's first steps, and DFT finished it. No distortion of lower symmetry was looked for, except any that an order of spins or orbitals brings, so the crystal may be unstable against one.", "The hull is built from a list of measured and predicted phases of these elements, in the same method. Most of those were relaxed by a learned potential and then loosely by DFT, which in a few left the potential's cell as it was.", "The states at the Fermi level are averaged over about 0.1 eV.", "A label such as Ca1 counts that element's sites, in the structure's order.", "The formation energy is relative to fcc Ca, hcp Zn and fcc Al."], "values": {"formation_energy_eV_per_atom": -0.303, "energy_above_hull_meV_per_atom": 24, "cohesive_energy_eV_per_atom": 2.44, "band_gap_eV": 0.0, "states_at_fermi_level_per_eV_per_atom": 0.55, "unenhanced_sommerfeld_coefficient_mJ_per_K2_per_mol_of_atoms": 1.3, "density_g_per_cm3": 3.38, "volume_Å3_per_atom": 23.38, "magnetic_order": "none", "dimensions_of_bonding": 3, "is_polar": false, "nearest_neighbours_Å": {"Zn–Al": 2.59, "Zn–Zn": 2.59, "Ca–Zn": 3.1}, "neighbours": {"Ca1": "6 Zn (2 at 3.10, 2 at 3.16 and 2 at 3.22 Å), 4 Al (2 at 3.22, 1 at 3.24 and 1 at 3.29 Å) and 4 Ca (1 at 3.68, 2 at 3.83 and 1 at 3.88 Å) [1 more Zn at 3.65 Å]", "Ca2": "6 Zn at 3.14 to 3.36 Å, 2 Al at 3.41 Å and 6 Ca (1 at 3.81, 2 at 3.83 and 3 at 3.88 Å)", "Zn1": "3 Al (2 at 2.59 and 1 at 2.72 Å), 1 Zn at 2.66 Å and 5 Ca (2 at 3.10, 1 at 3.17 and 2 at 3.22 Å)", "Zn2": "1 Zn at 2.59 Å, 1 Al at 2.69 Å (Zn–Zn–Al 121°) and 7 Ca at 3.14 to 3.36 Å", "Al": "4 Zn (2 at 2.59, 1 at 2.69 and 1 at 2.72 Å) and 6 Ca at 3.22 to 3.41 Å"}, "shortest_distances_of_other_pairs_Å": {"Al–Al": 3.47}, "lowest_mixture_of_other_formulas": [{"formula": "Ca3Zn3Al", "space_group": "Cmcm", "share_of_atoms": 0.7, "formation_energy_eV_per_atom": -0.303, "structure_is_by_analogy": true}, {"formula": "CaZnAl", "space_group": "Imm2", "share_of_atoms": 0.3, "formation_energy_eV_per_atom": -0.342, "structure_is_by_analogy": true}], "energy_above_that_mixture_meV_per_atom": 12}, "structure": {"cell": {"a": 11.192, "b": 4.392, "c": 10.812, "beta": 118.38}, "sites": [["Ca", "4i", 0.0023, 0, 0.3311], ["Ca", "4i", 0.1926, 0, 0.1101], ["Zn", "4i", 0.3653, 0, 0.4421], ["Zn", "4i", 0.4958, 0, 0.1175], ["Al", "4i", 0.2741, 0, 0.6344]], "relaxed_in": "r²SCAN", "before_relaxation": {"source": "a calculated one from the Alexandria database", "space_group": "C2/m", "cell": {"a": 11.195, "b": 4.43, "c": 10.901, "beta": 118.13}, "sites": [["Ca", "4i", 0.0039, 0, 0.332], ["Ca", "4i", 0.1934, 0, 0.1103], ["Zn", "4i", 0.3635, 0, 0.4408], ["Zn", "4i", 0.4937, 0, 0.1174], ["Al", "4i", 0.2744, 0, 0.6375]]}}, "notes_on_the_results": {"notes": ["The crystal lies 24 meV per atom above another structure of this formula, one built by analogy with a form of Ca₂Cu₂Ga, in space group Immm. That structure has a formation energy of −0.328 eV per atom and 22.8 Å³ per atom, and is listed with 5 atoms in its primitive cell. On its own mesh of k-points, that structure's gap is zero in r²SCAN.", "The relaxed crystal is itself among the listed phases, one from Alexandria.", "No lower state came from starting with parallel or opposed spins. The first, coarse run had moments, which died in the relaxation."]}, "run_times": {"relaxation_and_ground_state": ["The learned potential PET-MAD, first guess at the structure, which DFT may not use (10 atoms): 10 s on 4 vCPUs (AMD EPYC).", "r²SCAN single point, 3 runs (10 atoms): from 13 s (192 k-points, light settings) to 15 s (48 k-points, spin-polarised) on 4 vCPUs (AMD EPYC), summing to 41 s.", "r²SCAN single point, 9 runs: from 10 s (10 atoms, 192 k-points, spin-polarised, light settings) to 26 s (20 atoms, 96 k-points, spin-polarised, light settings) on 16 vCPUs (AMD EPYC), summing to 2.4 min.", "r²SCAN relaxation, 2 runs (10 atoms, 6 steps): 24 s (450 k-points) and 25 s (160 k-points, spin-polarised) on 16 vCPUs (AMD EPYC).", "r²SCAN single point with band energies (10 atoms, 240 k-points, bands at 278 k-points): 17 s on 16 vCPUs (AMD EPYC).", "Together these used 60 vCPU-minutes."]}}